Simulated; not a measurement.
{"series": "Core levels after adsorption of H2O2 on monoclinic ZrO₂(-111)", "what_changes": "how the surface is ended", "about": "These values are gathered from the members' own records, and the series may have further members that aren't given here. A pair of members is compared in the methods that have both. The methods disagree on it if two put it in opposite orders, each by more than any stated margin, and it's otherwise too close to tell if one is within that margin. Signs are counted likewise. A percentage is null where the mean size is within the margin. Agreement between methods doesn't show that they're right.", "quantities": [{"quantity": "O 1s binding energy from the clean face's vacuum level, in eV", "methods_and_checks": ["Plane-wave PAW DFT in VASP 6.6.1, as the difference of total energies with and without a core hole, corrected on a surface for the hole's periodic images. Each functional takes the same structure, which r²SCAN+rVV10 in our DFT code relaxed, mostly from a learned potential's proposal. Each element's binding energies are tied to one measured line, so the functionals' agreement on their size shows little, and it's their changes between members that test them. The runs have a frozen core, and on our test molecules r²SCAN's 2p shifts of Al, Si, P and S were on average 6 to 7% larger than all-electron PySCF's, by up to 0.6 eV, and some metals' were off by as large a share or more. A small shift whose initial- and final-state parts nearly cancel can be off by a larger one. A member with unlike atoms of an element gives the sort that its note names. Unless the quantity names an element, that atom can be of another element from one member to the next, as the one that binds comes first. Outside metals each face has its own zero, its vacuum level, so a change of binding energy between faces includes that of their potentials, and spectra wouldn't show it as it stands. Members can differ in their site and coverage, and their own records have the known errors."], "members": [{"member": "bare monoclinic ZrO₂(-111)", "note": "1s of O in H2O2, bonded to H and O, and to Zr of the surface; its own record has a doubt; its sort is unchecked against measurements. Its energy was slow to settle, probably as electrons drifted into a level that the hole pulls down, so every functional's value may include some or all of that transfer.", "r²SCAN": 538.5, "HSE06": 538.56, "PBEsol": 538.56}, {"member": "hydroxylated monoclinic ZrO₂(-111), with 4.5 bridging OH per nm²", "note": "1s of O in H2O2, bonded to H and O, and to Zr of the surface; its own record has a doubt; its sort is unchecked against measurements. Its energy was slow to settle, probably as electrons drifted into a level that the hole pulls down, so every functional's value may include some or all of that transfer.", "r²SCAN": 538.0, "HSE06": 538.09, "PBEsol": 538.04}], "agreement": {"margin": 0.1, "all methods": {"on_each_member's_sign": {"agree": 2, "disagree": 0}, "on_each_pair's_order": {"agree": 1, "disagree": 0}}, "HSE06 against r²SCAN": {"on_each_member's_sign": {"agree": 2, "disagree": 0}, "on_each_pair's_order": {"agree": 1, "disagree": 0}, "mean_difference": 0.075, "mean_absolute_difference_as_percent_of_the_mean_size": 0.0, "mean_absolute_difference_in_changes_between_members_as_percent_of_their_mean_size": 6.0}, "PBEsol against r²SCAN": {"on_each_member's_sign": {"agree": 2, "disagree": 0}, "on_each_pair's_order": {"agree": 1, "disagree": 0}, "mean_difference": 0.05, "mean_absolute_difference_as_percent_of_the_mean_size": 0.0, "mean_absolute_difference_in_changes_between_members_as_percent_of_their_mean_size": 4.0}}}, {"quantity": "shift from free H2O2's O bonded to H and O, in eV", "methods_and_checks": ["Plane-wave PAW DFT in VASP 6.6.1, as the difference of total energies with and without a core hole, corrected on a surface for the hole's periodic images. Each functional takes the same structure, which r²SCAN+rVV10 in our DFT code relaxed, mostly from a learned potential's proposal. Each element's binding energies are tied to one measured line, so the functionals' agreement on their size shows little, and it's their changes between members that test them. The runs have a frozen core, and on our test molecules r²SCAN's 2p shifts of Al, Si, P and S were on average 6 to 7% larger than all-electron PySCF's, by up to 0.6 eV, and some metals' were off by as large a share or more. A small shift whose initial- and final-state parts nearly cancel can be off by a larger one. A member with unlike atoms of an element gives the sort that its note names. Unless the quantity names an element, that atom can be of another element from one member to the next, as the one that binds comes first. Outside metals each face has its own zero, its vacuum level, so a change of binding energy between faces includes that of their potentials, and spectra wouldn't show it as it stands. Members can differ in their site and coverage, and their own records have the known errors."], "members": [{"member": "bare monoclinic ZrO₂(-111)", "note": "1s of O in H2O2, bonded to H and O, and to Zr of the surface; counted from free H2O2's O bonded to H and O; its own record has a doubt; its sort is unchecked against measurements. Its energy was slow to settle, probably as electrons drifted into a level that the hole pulls down, so every functional's value may include some or all of that transfer.", "r²SCAN": -2.38, "HSE06": -2.33, "PBEsol": -2.42}, {"member": "hydroxylated monoclinic ZrO₂(-111), with 4.5 bridging OH per nm²", "note": "1s of O in H2O2, bonded to H and O, and to Zr of the surface; counted from free H2O2's O bonded to H and O; its own record has a doubt; its sort is unchecked against measurements. Its energy was slow to settle, probably as electrons drifted into a level that the hole pulls down, so every functional's value may include some or all of that transfer.", "r²SCAN": -2.88, "HSE06": -2.81, "PBEsol": -2.93}], "agreement": {"margin": 0.1, "all methods": {"on_each_member's_sign": {"agree": 2, "disagree": 0}, "on_each_pair's_order": {"agree": 1, "disagree": 0}}, "HSE06 against r²SCAN": {"on_each_member's_sign": {"agree": 2, "disagree": 0}, "on_each_pair's_order": {"agree": 1, "disagree": 0}, "mean_difference": 0.06, "mean_absolute_difference_as_percent_of_the_mean_size": 2.3, "mean_absolute_difference_in_changes_between_members_as_percent_of_their_mean_size": 4.0}, "PBEsol against r²SCAN": {"on_each_member's_sign": {"agree": 2, "disagree": 0}, "on_each_pair's_order": {"agree": 1, "disagree": 0}, "mean_difference": -0.045, "mean_absolute_difference_as_percent_of_the_mean_size": 1.7, "mean_absolute_difference_in_changes_between_members_as_percent_of_their_mean_size": 2.0}}}, {"quantity": "shift from the substrate's own line, of a surface atom that the species has changed, in eV", "methods_and_checks": ["Plane-wave PAW DFT in VASP 6.6.1, as the difference of total energies with and without a core hole, corrected on a surface for the hole's periodic images. Each functional takes the same structure, which r²SCAN+rVV10 in our DFT code relaxed, mostly from a learned potential's proposal. Each element's binding energies are tied to one measured line, so the functionals' agreement on their size shows little, and it's their changes between members that test them. The runs have a frozen core, and on our test molecules r²SCAN's 2p shifts of Al, Si, P and S were on average 6 to 7% larger than all-electron PySCF's, by up to 0.6 eV, and some metals' were off by as large a share or more. A small shift whose initial- and final-state parts nearly cancel can be off by a larger one. A member with unlike atoms of an element gives the sort that its note names. Unless the quantity names an element, that atom can be of another element from one member to the next, as the one that binds comes first. Outside metals each face has its own zero, its vacuum level, so a change of binding energy between faces includes that of their potentials, and spectra wouldn't show it as it stands. Members can differ in their site and coverage, and their own records have the known errors."], "members": [{"member": "bare monoclinic ZrO₂(-111)", "note": "3d5/2 of surface Zr bonded to 6 O, and to O of the species; its sort is unchecked against measurements", "r²SCAN": 0.0, "HSE06": 0.04, "PBEsol": -0.02}, {"member": "hydroxylated monoclinic ZrO₂(-111), with 4.5 bridging OH per nm²", "note": "3d5/2 of surface Zr bonded to 6 O, and to O of the species; its sort is unchecked against measurements", "r²SCAN": 0.32, "HSE06": 0.36, "PBEsol": 0.29}], "agreement": {"margin": 0.1, "all methods": {"on_each_member's_sign": {"agree": 1, "disagree": 0, "too_close_to_tell": 1}, "on_each_pair's_order": {"agree": 1, "disagree": 0}}, "HSE06 against r²SCAN": {"on_each_member's_sign": {"agree": 1, "disagree": 0, "too_close_to_tell": 1}, "on_each_pair's_order": {"agree": 1, "disagree": 0}, "mean_difference": 0.04, "mean_absolute_difference_as_percent_of_the_mean_size": 25.0, "mean_absolute_difference_in_changes_between_members_as_percent_of_their_mean_size": 0.0}, "PBEsol against r²SCAN": {"on_each_member's_sign": {"agree": 1, "disagree": 0, "too_close_to_tell": 1}, "on_each_pair's_order": {"agree": 1, "disagree": 0}, "mean_difference": -0.025, "mean_absolute_difference_as_percent_of_the_mean_size": 15.6, "mean_absolute_difference_in_changes_between_members_as_percent_of_their_mean_size": 3.1}}}]}